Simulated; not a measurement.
{"formula": "Rb2Sc2NpSe6", "space_group": "C2/m", "property": "orbital make-up of the electronic states", "method": {"name": "r²SCAN+rVV10, with Löwdin's projections of the states", "program": "our DFT code", "known_error": "In our tests on 61 crystals, our DFT code and VASP agreed within 0.05 eV on a centre and 1 point on a share nine times in ten, but another choice of orbitals often changes a share by 10 to 60% of itself, and typically moves a centre by 0.1 eV, or by 0.3 for an early metal's d and 0.7 for a metal's p."}, "notes": ["Our DFT code projects the states on free atoms' orbitals, made orthogonal by Löwdin's method, and our own script averages over energy, so counts and shares are approximate.", "A shell's centre is the mean energy of the middle 80% of its filled states, over all its element's atoms, and its marks are the means around their 10% and 90% points. Its count includes its share of the bonds, so a formally empty shell has one too.", "Energies are from the valence-band top, and states are counted down to −12 eV, or −17 for Rb 4p, Sc 3d, Np 6d and Se 4p. A shell may have gaps between its marks, so its centre is a mean and needn't be a level. Weight in a distant band can pull a mark far out, and the centre too.", "In reality the 5f states of Np are much changed by spin–orbit coupling and by correlation, which are left out, so their figures are only a rough guide.", "The shares of the highest filled and the lowest empty state are means over any states that are degenerate with them. Those within 0.3 eV can differ, since a flatter band nearby can outweigh that state.", "The rest of the states lies in shells that aren't named, such as most elements' outer s, or in no orbital, as between the atoms. Most metals' empty p shells aren't projected on, so their neighbours' counts and shares take in part of that weight.", "The d shells of Sc and Np are wide enough to take in part of the neighbours' states, so their weight in the filled states can be too high.", "These states are calculated without spin–orbit coupling, which would split Rb 4p and Se 4p.", "The remaining notes are on the crystal's structure and ground state.", "A partly filled 5f shell has several states in r²SCAN, and a calculation can end in one that is up to 0.1 eV per atom above the lowest, with another gap and another ranking of the magnetic orders.", "The ground state's moments on neptunium are the spins alone, without the orbital moments that spin–orbit coupling brings. The real moments on neptunium, and their order, may be quite different, or they may vanish.", "r²SCAN puts the filled 5f levels of neptunium too high and the empty ones too low, so the real gap may be much wider than r²SCAN's.", "With spin–orbit coupling a gap in r²SCAN+rVV10 is usually too narrow, so it needn't be nearer the real one than the gap without.", "r²SCAN+rVV10 can choose the wrong magnetic order, or give one to a crystal that really has none."], "caution": "The crystal's structure or ground state is in some doubt; see the notes after the results.", "values": {"filled_shells": {"Rb 4p": {"electrons_per_atom": 6.0, "centre_eV": -10.58, "lower_mark_eV": -11.0, "upper_mark_eV": -10.4}, "Sc 3d": {"electrons_per_atom": 1.6, "centre_eV": null, "lower_mark_eV": null, "upper_mark_eV": -0.9}, "Np 6d": {"electrons_per_atom": 2.3, "centre_eV": null, "lower_mark_eV": null, "upper_mark_eV": -1.3}, "Np 5f": {"electrons_per_atom": 4.0, "centre_eV": -0.47, "lower_mark_eV": -1.6, "upper_mark_eV": -0.1}, "Se 4p": {"electrons_per_atom": 4.7, "centre_eV": -1.67, "lower_mark_eV": -2.9, "upper_mark_eV": -0.6}}, "shares_within_0.3_eV_of_the_valence_band_top_percent": {"Np 5f": 67, "Se 4p": 29, "Sc 3d": 2, "the rest": 1}, "shares_within_0.3_eV_of_the_conduction_band_bottom_percent": {"Np 5f": 74, "Se 4p": 12, "Sc 3d": 10, "the rest": 3}, "shares_of_the_highest_filled_state_percent": {"Np 5f": 67, "Se 4p": 30, "Sc 3d": 2, "Np 6d": 1, "the rest": 1}, "shares_of_the_lowest_empty_state_percent": {"Np 5f": 77, "Sc 3d": 14, "Se 4p": 6, "the rest": 3}}, "structure": {"cell": {"a": 6.9, "b": 12.013, "c": 8.367, "beta": 105.84}, "sites": [["Rb", "4g", 0, 0.1651, 0], ["Sc", "4h", 0, 0.333, 0.5], ["Np", "2c", 0, 0, 0.5], ["Se", "4i", 0.2822, 0, 0.3112], ["Se", "8j", 0.2339, 0.1709, 0.6883]], "relaxed_in": "r²SCAN+rVV10", "starting_structure": "a calculated one from the Alexandria database"}, "ground_state": {"method": "r²SCAN+rVV10", "program": "our DFT code", "energy_above_hull_meV_per_atom": 0, "magnetic_order": "antiferromagnetic"}, "notes_on_the_results": {"notes": ["Part of Sc 3d lies far down, among the s bands, which pull its lower mark down to −7.4 eV, and can pull its centre too, which comes out at −1.87 eV, so neither is given as a value.", "Part of Np 6d lies far down, among the s bands, which pull its lower mark down to −11.9 eV, and can pull its centre too, which comes out at −3.59 eV, so neither is given as a value.", "The highest energy at which Rb 4p holds most of the states is −10.31 eV, and the next band begins 6.75 eV above that.", "The remaining notes are on the crystal's structure and ground state.", "The ground state's band edges weren't searched for again with spin–orbit coupling, so its gap with that may be too wide."]}, "run_times": {"this_property": ["Our DFT code, r²SCAN+rVV10 single point with density of states (22 atoms, 36 k-points, 280-point k-mesh for the density of states, spin-polarised): 8.9 min on 16 vCPUs (AMD EPYC)."]}}